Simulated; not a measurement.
{"formula": "LaRuPO", "space_group": "P4/nmm", "property": "Bader charges", "method": {"name": "r²SCAN, with Bader's analysis of the density", "program": "our DFT code", "known_error": "In our tests on over 100 crystals, our DFT code's and VASP's mean charges of an element differed by 0.01 e in the median, and by about 0.3 e at most, in perchlorates, where our DFT code's match a calculation with all the electrons."}, "notes": ["A Bader charge is not an oxidation state: in a salt it's usually smaller, and in an alloy it also counts how the atoms share the space.", "Our own script averages the atoms' charges, and gives any maximum of the density on a bond between two like atoms of a non-metal or metalloid to those atoms.", "Electrons between the atoms, as in an electride, count as an atom's unless the density has a maximum there."], "values": {"mean_charges_e": {"La": 2.01, "Ru": -0.12, "P": -0.55, "O": -1.34}, "mean_basin_volumes_Å3": {"La": 19.4, "Ru": 17.2, "P": 19.8, "O": 13.3}}, "structure": {"origin_choice": 2, "cell": {"a": 4.043, "c": 8.524}, "sites": [["La", "2c", 0.25, 0.25, 0.3553], ["Ru", "2a", 0.75, 0.25, 0], ["P", "2c", 0.25, 0.25, 0.8653], ["O", "2b", 0.75, 0.25, 0.5]], "relaxed_in": "r²SCAN", "starting_structure": "a calculated one, made by putting other elements into a structure from the Materials Project or the Crystallography Open Database and relaxing it with the learned potential PET-OMat"}, "ground_state": {"method": "r²SCAN", "program": "our DFT code", "energy_above_hull_meV_per_atom": 0, "magnetic_order": "none"}, "run_times": {"this_property": ["Our DFT code, r²SCAN single point with Bader charges (8 atoms, 576 k-points): 24 s on 4 vCPUs (AMD EPYC)."]}}